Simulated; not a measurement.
{"formula": "Fe3B2", "space_group": "P4/mbm", "property": "surface energy and work function", "of": {"face": "(1 1 0)", "terminations": ["half a plane of B, with Fe at 0.47 Å beneath it as cut", "half a plane of B, with Fe2B2 at 0.90 Å beneath it as cut"]}, "method": {"name": "r²SCAN on a slab", "program": "dft", "known_error": "In our r²SCAN tests on four faces of Fe and Ni, work functions were 0.25 to 1.0 eV too low, and Fe's mean surface energy matched measurement; other magnets' are untested."}, "notes": ["The slab was started in the crystal's magnetic order, and no other was tried at the face.", "The surface stress is rough: in our test on one face of a metal, it went from 0.8 to 1.9 N/m with the mesh and the thickness.", "The moments are sizes, for each element's outermost atoms, however deep those lie. Each is within a sphere whose radius is about 0.4 of its atom's shortest bond, so a change in that bond at the face changes the value by that alone.", "The cut leaves half of one plane on each side, and a face that ends in a whole plane can have very different values.", "The cut breaks 44.2 Fe–B (2.18 to 2.22 Å), 39.8 Fe–Fe (2.50 to 2.88 Å) and 2.2 B–B (1.80 Å) bonds per nm², for the two new faces together.", "The slab's two sides differ, so its energy and stress are their means, and any pair of numbers is in the order of the terminations.", "The slab is bare and stoichiometric. A learned potential (PET-OMat) chose its cut and starting positions, from which r²SCAN relaxed it, with its middle held. A reconstruction may have been missed, and no other thickness was tried.", "The remaining notes are on the crystal's structure and ground state.", "r²SCAN can give a metal moments that are too large, or that the real one lacks, and can choose the wrong order."], "structure": {"cell": {"a": 5.525, "c": 2.896}, "sites": [["Fe", "2a", 0, 0, 0], ["Fe", "4h", 0.1757, 0.6757, 0.5], ["B", "4g", 0.3848, 0.8848, 0]], "relaxed_in": "r²SCAN", "starting_structure": "a calculated one from the Open Quantum Materials Database", "slab": {"atoms": 60, "thickness_A": 11.7, "surface_cell": {"a": 5.79, "b": 7.81, "gamma": 90.0}}}, "values": {"mean_surface_energy_J_per_m2": 3.0, "work_function_eV": [4.67, 5.31], "mean_tensile_surface_stress_averaged_over_directions_N_per_m": 3.6, "outer_atoms_move_out_from_slab_middle_A": [{"B": -0.33}, {"B": -0.2}], "moment_within_spheres_of_topmost_atoms_μB": [{"Fe": 2.51}, {"Fe": 2.36}], "their_moment_within_spheres_in_the_crystal_μB": [{"Fe": 2.36}, {"Fe": 2.36}]}, "ground_state": {"method": "r²SCAN", "program": "dft", "energy_above_hull_meV_per_atom": 0, "magnetic_order": "ferromagnetic"}, "notes_on_the_results": {"notes": ["Another cut of this face gives 3.05 J/m², as the mean of its two sides."]}, "run_times": {"this_property": ["The learned potential PET-OMat, first guess at the structure, which DFT may not use (10 atoms): 8 s on 4 vCPUs (AMD EPYC).", "The learned potential PET-OMat, screening and relaxations of candidate slabs, 3 runs (at most 96 atoms): from 38 s (1 face) to 2.4 min (11 faces) on 16 vCPUs (AMD EPYC), summing to 3.9 min.", "r²SCAN relaxation in a fixed cell, 5 runs (spin-polarised, cell with vacuum): from 32 s (20 atoms, 91 k-points, 5 steps) to 2.1 min (60 atoms, 35 k-points, 5 steps) on 16 vCPUs (AMD EPYC), summing to 6.9 min.", "r²SCAN single point, 10 runs (spin-polarised): from 19 s (10 atoms, 2,280 k-points) to 2.8 min (60 atoms, 70 k-points, cell with vacuum) on 16 vCPUs (AMD EPYC), summing to 11 min.", "Together these used 5.9 vCPU-hours.", "These runs were for 5 cuts of its faces together."]}}